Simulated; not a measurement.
{"formula": "Mg5Sn6", "space_group": "C2/m", "property": "Mössbauer parameters", "of": {"nucleus": "119Sn"}, "method": {"name": "r²SCAN", "program": "dft", "known_error": "In our tests its isomer shifts missed 27 measured ones by 0.12 mm/s on average, and its splittings were typically a quarter off, and too large for tin(II)."}, "notes": ["The parameters are for atoms at rest. Velocities are for the γ ray of 23.87 keV. The splitting has the sign of eQVzz, for the excited level's tabulated quadrupole moment Q of −132 mb (Stone, IAEA, INDC(NDS)-0833, 2021). A site's number counts its element's sites in the structure's order.", "The isomer shift is against CaSnO₃ or SnO₂, from the density at the nucleus by a straight line that is fitted to the measured shifts of 27 sites. How well it ranks similar crystals hasn't been tested.", "Spin–orbit coupling is left out, which can move the gradients at and beside Sn. In our tests it moved some heavy elements' by next to nothing, and Bi's in Bi₂Se₃ by over half.", "The remaining notes are on the crystal's structure and ground state.", "r²SCAN puts grey tin, the reference for Sn, about 0.1 eV per atom too far below white tin, the metal (against the real difference in Mehl et al., arXiv:2010.07168). So a metal's formation energy can be about 0.1 eV too high for each Sn atom, as our fit to measured intermetallics also finds, with a wide scatter. That changes its energy above the hull only where elemental Sn is a competing phase."], "caution": "The crystal's structure or ground state is in some doubt; see the notes after the results.", "structure": {"cell": {"a": 9.352, "b": 10.171, "c": 5.923, "beta": 102.13}, "sites": [["Mg", "2a", 0, 0, 0], ["Mg", "4g", 0, 0.3314, 0], ["Mg", "4h", 0, 0.1696, 0.5], ["Sn", "4i", 0.2567, 0, 0.7373], ["Sn", "8j", 0.2461, 0.3396, 0.7418]], "relaxed_in": "r²SCAN", "starting_structure": "a calculated one from the Alexandria database"}, "values": {"sites": {"Sn1": {"isomer_shift_mm_per_s": 2.45, "quadrupole_splitting_mm_per_s": 2.25, "Vzz_1e21_V_per_m2": -27.1, "asymmetry": 0.08, "Vzz_axis": "at 40° to its shortest bond (to Mg)"}, "Sn2": {"isomer_shift_mm_per_s": 2.43, "quadrupole_splitting_mm_per_s": 2.28, "Vzz_1e21_V_per_m2": -27.4, "asymmetry": 0.1, "Vzz_axis": "at 37° to its shortest bond (to Mg)"}}, "mean_isomer_shift_mm_per_s": 2.44}, "ground_state": {"method": "r²SCAN", "program": "dft", "energy_above_hull_meV_per_atom": 136, "magnetic_order": "none"}, "notes_on_the_results": {"notes": ["By Löwdin's projections, Sn1's valence shell holds 1.73 s and 3.19 p electrons, of which the p orbital along the axis of Vzz holds 1.46 electrons, and the two across it 0.86 each on average; Sn2's valence shell holds 1.73 s and 3.20 p electrons, of which the p orbital along the axis of Vzz holds 1.47 electrons, and the two across it 0.87 each on average. These counts move charge from anions to cations, so they compare only between sites with like neighbours, and to about 0.03 electron. In our tests such counts followed large changes of a gradient, but not always those of about 10%. In a few test crystals an s electron was worth about +3.6 mm/s of shift, and a p electron −0.4.", "The remaining notes are on the crystal's structure and ground state.", "The crystal's relaxation moved far from the starting structure."]}, "run_times": {"this_property": ["r²SCAN single point with electric field gradients, 2 runs (11 atoms): 15 s (336 k-points) and 33 s (768 k-points) on 16 vCPUs (Intel Xeon).", "r²SCAN single point (11 atoms, 336 k-points): 13 s on 16 vCPUs (AMD EPYC).", "Together these used 16 vCPU-minutes."]}}